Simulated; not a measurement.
{"formula": "EuPO4", "space_group": "P2_1/c", "property": "the elastic constants, and the bulk, shear and Young's moduli", "method": {"name": "small strains, starting from the crystal as relaxed in rVV10", "program": "VASP 6.6.1", "run_in": "rVV10", "as_run": ["VASP strained the relaxed crystal, in rVV10."], "in_general": "The cell is strained slightly along each independent direction, its atoms are relaxed, and the elastic constants are read from the stresses, in the ground state's own method and magnetic order. The moduli are Hill's means for a dense polycrystal at 0 K. They say how a perfect crystal gives at first, and nothing of when it yields or breaks. Our DFT code, VASP or ABINIT gives the forces and stresses, and our own scripts fit the constants to them. Outside our DFT code they also relax the atoms, and they correct VASP's stress for its cutoff.", "caveats": ["The ground state's runs didn't search the filling of the open d or f shell, so a state of lower energy, perhaps with a gap, may have been missed."]}, "notes": ["VASP strained the relaxed crystal, in rVV10."], "structure": {"cell": {"a": 6.451, "b": 6.971, "c": 8.144, "beta": 126.56}, "sites": [["Eu", "4e", 0.1812, 0.1586, 0.2782], ["P", "4e", 0.3104, 0.6629, 0.1971], ["O", "4e", 0.1191, 0.6635, 0.6165], ["O", "4e", 0.1895, 0.5054, 0.2515], ["O", "4e", 0.3378, 0.6038, 0.0266], ["O", "4e", 0.4079, 0.2124, 0.1213]], "relaxed_in": "rVV10", "starting_structure": "a measured one from the Crystallography Open Database"}, "values": {"bulk_modulus_in_GPa": null, "shear_modulus_in_GPa": null, "Young's_modulus_in_GPa": null}, "notes_on_the_results": {"notes": ["Stiffness: no result. A strained cell's calculation didn't finish."]}, "run_times": {"this_calculation": ["The learned potential PET-OMat, finite-difference Hessian to precondition DFT's relaxation, 5 runs (24 atoms): 11 to 14 s each on 4 vCPUs (AMD EPYC), summing to 61 s.", "VASP, rVV10 relaxation in a fixed cell for the elastic constants, 2 runs (24 atoms, 392 k-points, spin-polarised): 2.1 h (3 steps) and 4.7 h (4 steps) on 32 vCPUs (AMD EPYC).", "VASP, rVV10 relaxation in a fixed cell for the elastic constants, unfinished (24 atoms, 392 k-points, spin-polarised): 5.0 h on 32 vCPUs (AMD EPYC).", "Together these used 377 vCPU-hours."]}}